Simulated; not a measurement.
{"formula": "TaNb2B6", "space_group": "P6/mmm", "property": "orbital make-up of the electronic states", "method": {"name": "r²SCAN, with Löwdin's projections of the states", "program": "our DFT code", "known_error": "In our tests on 61 crystals, our DFT code and VASP agreed within 0.05 eV on a centre and 1 point on a share nine times in ten, but another choice of orbitals often changes a share by 10 to 60% of itself, and typically moves a centre by 0.1 eV, or by 0.3 for an early metal's d and 0.7 for a metal's p."}, "notes": ["Our DFT code projects the states on free atoms' orbitals, made orthogonal by Löwdin's method, and our own script averages over energy, so counts and shares are approximate.", "A shell's centre is the mean energy of the middle 80% of its filled states, over all its element's atoms, and its marks are the means around their 10% and 90% points. Its count includes its share of the bonds, so a formally empty shell has one too.", "Energies are from the Fermi level, and states are counted down to −17 eV. A shell may have gaps between its marks, so its centre is a mean and needn't be a level. Weight in a distant band can pull a mark far out, and the centre too.", "Densities of states are of both spins, and are converged to about 5%, except beside narrow peaks and in dips. Those at the Fermi level are averaged over about 0.1 eV, so beside a steep edge they take in its tail.", "The rest of the states lies in shells that aren't named, such as most elements' outer s, or in no orbital, as between the atoms. Most metals' empty p shells aren't projected on, so their neighbours' counts and shares take in part of that weight.", "These states are calculated without spin–orbit coupling, which would split Ta 5d."], "structure": {"cell": {"a": 3.097, "c": 9.962}, "sites": [["Ta", "1a", 0, 0, 0], ["Nb", "2e", 0, 0, 0.332], ["B", "2d", "1/3", "2/3", 0.5], ["B", "4h", "1/3", "2/3", 0.1649]], "relaxed_in": "r²SCAN", "starting_structure": "a calculated one, made by putting other elements into a structure from the Materials Project or the Crystallography Open Database and relaxing it with the learned potential PET-OMat"}, "values": {"filled_shells": {"Ta 5d": {"electrons_per_atom": 3.9, "centre_eV": -5.06, "lower_mark_eV": -10.7, "upper_mark_eV": -1.0}, "Nb 4d": {"electrons_per_atom": 4.1, "centre_eV": -4.53, "lower_mark_eV": -10.0, "upper_mark_eV": -0.7}, "B 2p": {"electrons_per_atom": 2.5, "centre_eV": -6.43, "lower_mark_eV": -11.1, "upper_mark_eV": -3.4}}, "states_at_the_fermi_level_per_eV_per_atom": 0.32, "mean_states_per_eV_per_atom_in_ranges_from_the_fermi_level": {"−1.5 to 0 eV": 0.21, "−0.3 to 0 eV": 0.29, "0 to 0.3 eV": 0.35, "0 to 1.5 eV": 0.4}, "shares_at_the_fermi_level_percent": {"Nb 4d": 53, "B 2p": 24, "Ta 5d": 19, "the rest": 4}, "states_at_the_fermi_level_per_eV_per_atom_of_its_element": {"Ta 5d": 0.55, "Nb 4d": 0.75, "B 2p": 0.11}}, "ground_state": {"method": "r²SCAN", "program": "our DFT code", "energy_above_hull_meV_per_atom": 24, "magnetic_order": "none"}, "notes_on_the_results": {"notes": ["Within 1.5 eV of the Fermi level the density of states, per eV and atom and averaged over about 0.1 eV, is highest (0.44) at +0.45 eV. Within 1.5 eV of the Fermi level it is lowest (0.12) at the lower end of that range."]}, "run_times": {"this_property": ["Our DFT code, r²SCAN single point with density of states (9 atoms, 676 k-points, 4,032-point k-mesh for the density of states): 22 s on 4 vCPUs (AMD EPYC)."]}}